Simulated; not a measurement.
{"formula": "LiIrTeO6", "space_group": "P-31c", "property": "Bader charges", "method": {"name": "r²SCAN, with Bader's analysis of the density", "program": "our DFT code", "known_error": "In our tests on over 100 crystals, our DFT code's and VASP's mean charges of an element differed by 0.01 e in the median, and by about 0.3 e at most, in perchlorates, where our DFT code's match a calculation with all the electrons."}, "notes": ["A Bader charge is not an oxidation state: in a salt it's usually smaller, and in an alloy it also counts how the atoms share the space.", "Our own script averages the atoms' charges, and gives any maximum of the density on a bond between two like atoms of a non-metal or metalloid to those atoms.", "Electrons between the atoms, as in an electride, count as an atom's unless the density has a maximum there.", "The values leave out spin–orbit coupling.", "The remaining notes are on the crystal's structure and ground state.", "Without a U, r²SCAN can turn an insulating oxide or halide with moments into a metal.", "The magnetic orders were compared without spin–orbit coupling, which is strong on Ir, and can change which is lowest.", "r²SCAN can give a metal moments that are too large, or that the real one lacks, and can choose the wrong order."], "caution": "The crystal's structure or ground state is in some doubt; see the notes after the results.", "structure": {"cell": {"a": 5.154, "c": 9.165}, "sites": [["Li", "2b", 0, 0, 0], ["Ir", "2c", "1/3", "2/3", 0.25], ["Te", "2d", "2/3", "1/3", 0.25], ["O", "12i", -0.0006, 0.3581, 0.1363]], "relaxed_in": "r²SCAN", "starting_structure": "a calculated one from the Alexandria database"}, "values": {"mean_charges_e": {"Li": 0.93, "Ir": 2.06, "Te": 3.28, "O": -1.04}, "mean_basin_volumes_Å3": {"Li": 3.5, "Ir": 11.4, "Te": 9.1, "O": 13.6}}, "ground_state": {"method": "r²SCAN", "program": "our DFT code", "energy_above_hull_meV_per_atom": 55, "magnetic_order": "antiferromagnetic"}, "notes_on_the_results": {"notes": ["The remaining notes are on the crystal's structure and ground state.", "The Ir ions lie on a symmetry axis and, by a rough count from the net moment, may have their d level partly filled, and no run started from a Jahn–Teller distortion that alternates from ion to ion. So r²SCAN could have missed a gap that needs such a distortion, or an order of the orbitals or charges.", "By the formula's charges, its Ir has four 5d electrons, and in an octahedron spin–orbit coupling usually leaves such an ion with no moment (J = 0). So the real crystal may well have no moments on Ir, and no order of them. In our tests K₂OsBr₆ and Ba₂YIrO₆ kept their moments even with the coupling, though both are really non-magnetic (Warzanowski et al., doi:10.1103/PhysRevB.108.125120, 2023; and Hammerath et al., arXiv:1707.06027, 2017)."]}, "run_times": {"this_property": ["Our DFT code, r²SCAN single point with Bader charges (18 atoms, 600 k-points, spin-polarised): 70 s on 16 vCPUs (Intel Xeon)."]}}